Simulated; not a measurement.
{"formula": "La6Ru3Te", "space_group": "P2_1/m", "property": "electric field gradients and quadrupole couplings", "method": {"name": "r²SCAN", "program": "dft", "known_error": "In our tests on 74 crystals, 83 quadrupole couplings of various elements lay typically 10% from the measured ones, and within 25% four times in five, though small ones can be far off."}, "notes": ["The gradients are for atoms at rest. Vzz is the tensor's principal value of largest size. A coupling is the size of eQVzz/h, for the isotope's tabulated quadrupole moment Q (Stone, IAEA, INDC(NDS)-0833, 2021). A site's number counts its element's sites in the structure's order.", "Spin–orbit coupling is left out, which can move the gradients at and beside Te. In our tests it moved some heavy elements' by next to nothing, and Bi's in Bi₂Se₃ by over half."], "caution": "Some of these results are doubtful; see the notes after them.", "values": {"sites": {"La1": {"Vzz_1e21_V_per_m2": 4.54, "asymmetry": 0.58, "Vzz_axis": "towards a neighbouring Ru", "isotope": "139La", "quadrupole_coupling_size_MHz": 22.6, "highest_NQR_line_MHz": 4.68}, "La2": {"Vzz_1e21_V_per_m2": -11.7, "asymmetry": 0.34, "Vzz_axis": "at 87° to its shortest bond (to Ru)", "isotope": "139La", "quadrupole_coupling_size_MHz": 58.1, "highest_NQR_line_MHz": 12.3}, "La3": {"Vzz_1e21_V_per_m2": 3.68, "asymmetry": 0.47, "Vzz_axis": "at 80° to its shortest bond (to Ru)", "isotope": "139La", "quadrupole_coupling_size_MHz": 18.3, "highest_NQR_line_MHz": 3.84}, "La4": {"Vzz_1e21_V_per_m2": 18.7, "asymmetry": 0.11, "Vzz_axis": "along a (towards a neighbouring Ru)", "isotope": "139La", "quadrupole_coupling_size_MHz": 93.4, "highest_NQR_line_MHz": 20.0}, "La5": {"Vzz_1e21_V_per_m2": -10.5, "asymmetry": 0.7, "Vzz_axis": "at 85° to its shortest bond (to Ru)", "isotope": "139La", "quadrupole_coupling_size_MHz": 52.2, "highest_NQR_line_MHz": 10.6}, "La6": {"Vzz_1e21_V_per_m2": 11.4, "asymmetry": 0.04, "Vzz_axis": "towards a neighbouring Ru", "isotope": "139La", "quadrupole_coupling_size_MHz": 56.9, "highest_NQR_line_MHz": 12.2}, "Ru1": {"Vzz_1e21_V_per_m2": -9.23, "asymmetry": 0.11, "isotope": "101Ru", "quadrupole_coupling_size_MHz": 103, "highest_NQR_line_MHz": 30.7}, "Ru2": {"Vzz_1e21_V_per_m2": -12.0, "asymmetry": 0.08, "isotope": "101Ru", "quadrupole_coupling_size_MHz": 133, "highest_NQR_line_MHz": 40.0}, "Ru3": {"Vzz_1e21_V_per_m2": -6.88, "asymmetry": 0.62, "isotope": "101Ru", "quadrupole_coupling_size_MHz": 76.5, "highest_NQR_line_MHz": 21.5}, "Te": {"Vzz_1e21_V_per_m2": -2.74, "asymmetry": 0.04}}}, "structure": {"cell": {"a": 12.194, "b": 4.318, "c": 12.003, "beta": 108.47}, "sites": [["La", "2e", 0.0422, 0.25, 0.4046], ["La", "2e", 0.1049, 0.25, 0.9492], ["La", "2e", 0.3539, 0.25, 0.5639], ["La", "2e", 0.5666, 0.25, 0.9107], ["La", "2e", 0.7502, 0.25, 0.2257], ["La", "2e", 0.8031, 0.25, 0.7361], ["Ru", "2e", 0.0152, 0.25, 0.1705], ["Ru", "2e", 0.3474, 0.25, 0.8881], ["Ru", "2e", 0.8126, 0.25, 0.4943], ["Te", "2e", 0.424, 0.25, 0.3126]], "relaxed_in": "r²SCAN", "starting_structure": "a calculated one from the Alexandria database"}, "ground_state": {"method": "r²SCAN", "program": "dft", "energy_above_hull_meV_per_atom": 31, "magnetic_order": "none"}, "notes_on_the_results": {"notes": ["At Ru1, Ru2, Ru3 and Te, a coarser mesh of k-points may change the gradient by up to a quarter, or by 0.04 × 10²¹ V/m² where it is small."]}, "run_times": {"this_property": ["r²SCAN single point with electric field gradients, 2 runs (20 atoms): 34 s (144 k-points) and 51 s (360 k-points) on 16 vCPUs (AMD EPYC)."]}}